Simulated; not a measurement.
{"formula": "Ni(UO2)2(PO4)2·12H2O", "space_group": "P-1", "property": "magnetic ordering temperature, exchange couplings and magnons", "method": {"name": "r²SCAN+U+rVV10 (U = 2.4 eV on Ni) fit to collinear orders' energies, with a classical Monte Carlo", "program": "The DFT code and UppASD 6.0.2", "known_error": "On oxides and fluorides with a U it was mostly too low, and came within a quarter of the measured ordering temperature for 7 of 9 in our first test but only 1 of 11 in a second, where it gave 0.1 to 2 times the measured one, and it was far too high for a ferromagnetic iodide."}, "notes": ["These values belong to the calculated collinear order, which may well not be the real one, and another order would have others.", "The couplings are from the energies of collinear orders, with the relaxed crystal held. 12 runs were made, in cells of up to 106 atoms. The k-meshes have 12 points.", "The values leave out spin–orbit coupling.", "The remaining notes are on the crystal's structure and ground state.", "In our tests on oxides of divalent Mn or Ni, the gap in r²SCAN with a U was mostly too narrow, by up to 1.8 eV.", "With spin–orbit coupling a gap in r²SCAN+U+rVV10 is usually too narrow, so it needn't be nearer the real one than the gap without.", "r²SCAN+U+rVV10 can choose the wrong magnetic order, or give one to a crystal that really has none."], "caution": "The crystal's structure or ground state is in some doubt; see the notes after the results.", "structure": {"cell": {"a": 6.91, "b": 6.913, "c": 10.953, "alpha": 81.81, "beta": 82.85, "gamma": 88.71}, "sites": [["Ni", "1a", 0, 0, 0], ["U", "2i", 0.2688, 0.7685, 0.4263], ["H", "2i", 0.0806, 0.5327, 0.8055], ["H", "2i", 0.105, 0.0644, 0.7436], ["H", "2i", 0.1037, 0.4311, 0.2671], ["H", "2i", 0.1358, 0.6515, 0.0896], ["H", "2i", 0.1474, 0.275, 0.0952], ["H", "2i", 0.2588, 0.9301, 0.8136], ["H", "2i", 0.2692, 0.8186, 0.0991], ["H", "2i", 0.2566, 0.2727, 0.96], ["H", "2i", 0.3461, 0.3767, 0.7514], ["H", "2i", 0.3844, 0.5565, 0.819], ["H", "2i", 0.4465, 0.1764, 0.274], ["H", "2i", 0.4386, 0.1874, 0.1322], ["P", "2i", 0.2461, 0.2558, 0.5023], ["O", "2i", 0.058, 0.1885, 0.5871], ["O", "2i", 0.0617, 0.4423, 0.1846], ["O", "2i", 0.1464, 0.0182, 0.8244], ["O", "2i", 0.1894, 0.7744, 0.0413], ["O", "2i", 0.2115, 0.187, 0.0382], ["O", "2i", 0.2326, 0.7301, 0.592], ["O", "2i", 0.2111, 0.4446, 0.4149], ["O", "2i", 0.315, 0.0968, 0.4211], ["O", "2i", 0.3093, 0.8141, 0.2598], ["O", "2i", 0.3064, 0.4366, 0.8257], ["O", "2i", 0.4027, 0.2896, 0.5851], ["O", "2i", 0.4774, 0.7859, 0.8071]], "relaxed_in": "r²SCAN+U+rVV10 (U = 2.4 eV on Ni)", "starting_structure": "a measured one from the Crystallography Open Database"}, "values": {"curie_temperature_K": null}, "ground_state": {"method": "r²SCAN+U+rVV10", "program": "dft", "energy_above_hull_meV_per_atom": 0, "magnetic_order": "ferromagnetic", "kind_of_order_is_decided_in_this_method": false}, "notes_on_the_results": {"notes": ["They are fitted to E = −Σ J e·e over pairs of unit vectors, so a positive J favours parallel spins. There are 3 couplings, out to 11.0 Å, which take in those of longer bonds. Of the couplings, 1 is too small to tell from none, and taken as none. The fit misses the energies by 0.00 meV per spin, where those energies span 0.02 meV per spin. The spins are Ni 2.0 μB, by the orders' net moments.", "No coupling reaches 0.01 meV, so its spins are as good as free, and there are no values.", "The remaining notes are on the crystal's structure and ground state.", "The magnetic order is undecided, since the lowest states are too close to rank with confidence."]}, "run_times": {"this_property": ["r²SCAN+U+rVV10 single point, 12 runs (106 atoms, 12 k-points, spin-polarised): 80 s to 2.0 min each on 16 vCPUs (AMD EPYC), summing to 20 min."]}}